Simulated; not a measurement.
{"formula": "Rh5Sn", "space_group": "Cmmm", "property": "relaxed structure and formation energy", "method": {"name": "r²SCAN", "program": "dft", "known_error": "On alloys and other crystals with few anions or none in our tests, it missed measured formation enthalpies by 0.05 eV per atom and volumes by 1.5% on average. Its competing phases and elements may have used one too. Put on one zero, their energies agreed within 0.13 meV per atom in nine of ten, but about one magnetic run in fifty ended in another state."}, "notes": ["A learned potential took the relaxation's first steps, and DFT finished it. No distortion of lower symmetry was looked for, except any that an order of spins or orbitals brings, so the crystal may be unstable against one.", "The values with spin–orbit coupling rest on a further run, with no atom moved. All the others leave it out.", "The hull is built from a list of measured and predicted phases of these elements, in the same method. Most of those were relaxed by a learned potential and then loosely by DFT, which in a few left the potential's cell as it was.", "In our tests the cohesive energies of 22 transition metals missed by 0.4 eV per atom on average, and a compound carries its elements' errors in proportion.", "The states at the Fermi level are averaged over about 0.1 eV.", "A label such as Rh1 counts that element's sites, in the structure's order.", "The formation energy is relative to fcc Rh and grey Sn.", "Our list of phases has no other structure of this formula, so none was compared.", "r²SCAN puts grey tin, the reference for Sn, about 0.1 eV per atom too far below white tin, the metal (against the real difference in Mehl et al., arXiv:2010.07168). So a metal's formation energy can be about 0.1 eV too high for each Sn atom, as our fit to measured intermetallics also finds, with a wide scatter. That changes its energy above the hull only where elemental Sn is a competing phase."], "values": {"formation_energy_eV_per_atom": -0.157, "energy_above_hull_meV_per_atom": 36, "cohesive_energy_eV_per_atom": 5.23, "band_gap_eV": 0.0, "states_at_fermi_level_per_eV_per_atom": 1.13, "unenhanced_sommerfeld_coefficient_mJ_per_K2_per_mol_of_atoms": 2.67, "density_g_per_cm3": 11.98, "volume_Å3_per_atom": 14.63, "magnetic_order": "none", "formation_energy_with_spin_orbit_eV_per_atom": -0.155, "band_gap_with_spin_orbit_eV": 0.0, "states_at_fermi_level_with_spin_orbit_per_eV_per_atom": 1.12, "dimensions_of_bonding": 3, "is_polar": false, "nearest_neighbours_Å": {"Rh–Rh": 2.66, "Rh–Sn": 2.75}, "neighbours": {"Rh1": "4 Sn at 2.75 Å and 8 Rh (4 at 2.77 and 4 at 2.79 Å) [cuboctahedron]", "Rh2": "10 Rh at 2.66 to 2.79 Å and 2 Sn at 2.79 Å [cuboctahedron]", "Rh3": "10 Rh at 2.68 to 2.77 Å and 2 Sn at 2.77 Å [cuboctahedron]", "Sn": "12 Rh (4 at 2.75, 4 at 2.77 and 4 at 2.79 Å) [cuboctahedron]"}, "shortest_distances_of_other_pairs_Å": {"Sn–Sn": 3.87}, "lowest_mixture_of_other_formulas": [{"formula": "Rh3Sn", "space_group": "I4/mmm", "share_of_atoms": 0.667, "formation_energy_eV_per_atom": -0.289, "structure_is_from": "our own calculations"}, {"formula": "Rh", "share_of_atoms": 0.333}], "energy_above_that_mixture_meV_per_atom": 36}, "structure": {"cell": {"a": 3.874, "b": 11.639, "c": 3.894}, "sites": [["Rh", "2a", 0, 0, 0], ["Rh", "4i", 0, 0.328, 0], ["Rh", "4j", 0, 0.1698, 0.5], ["Sn", "2c", 0.5, 0, 0.5]], "relaxed_in": "r²SCAN", "before_relaxation": {"source": "a calculated one from the Alexandria database", "space_group": "Cmmm", "cell": {"a": 3.915, "b": 11.752, "c": 3.934}, "sites": [["Rh", "2a", 0, 0, 0], ["Rh", "4i", 0, 0.3279, 0], ["Rh", "4j", 0, 0.1692, 0.5], ["Sn", "2c", 0.5, 0, 0.5]]}}, "notes_on_the_results": {"notes": ["The relaxed crystal is itself among the listed phases, one from Alexandria.", "No lower state came from starting with parallel or opposed spins."]}, "run_times": {"relaxation_and_ground_state": ["The learned potential PET-MAD, first guess at the structure, which DFT may not use (6 atoms): 10 s on 4 vCPUs (AMD EPYC).", "r²SCAN single point, 17 runs: from 6 s (6 atoms, 400 k-points, light settings) to 27 s (12 atoms, 200 k-points, spin-polarised, light settings) on 4 vCPUs (AMD EPYC), summing to 4.0 min.", "r²SCAN relaxation (6 atoms, 400 k-points, 4 steps): 9 s on 4 vCPUs (AMD EPYC).", "r²SCAN single point with band energies (6 atoms, 480 k-points, bands at 375 k-points): 8 s on 16 vCPUs (AMD EPYC).", "r²SCAN single point with density of states (6 atoms, 288 k-points, 2,304-point k-mesh for the density of states): 9 s on 4 vCPUs (AMD EPYC).", "r²SCAN+SOC single point with density of states (6 atoms, 288 k-points, 2,304-point k-mesh for the density of states): 22 s on 16 vCPUs (AMD EPYC).", "Together these used 26 vCPU-minutes."]}}